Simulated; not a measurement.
{"formula": "WS2", "space_group": "P6_3/mmc", "property": "a dopant's or impurity's charge states, levels and formation energy", "of": {"defect": "Sn on W's site"}, "series": ["Guests on W's site in WS2 (P6_3/mmc)", "Sn on W's site in different crystals"], "results": {"r²SCAN+rVV10": {"method": {"name": "r²SCAN+rVV10 supercell at one k-point, searched from several starting structures in PBEsol, corrected for its size, and set against HSE06's band edges, with the energies of the states that are stable or nearly so from a larger supercell of 114 atoms at four k-points", "program": "VASP 6.6.1 for the supercells and the alignment of the band edges, and our DFT code for the host's permittivities, gap in HSE06 and competing phases, with our own scripts for the search, the relaxations and the size correction", "known_error": "As it's run here, against 16 measured levels of s and p elements on a site (12 in Si or Ge), this method was 0.09 eV off on average, or 7% of the gap (34% at worst), where guessing mid-gap is 31% off. That passed our mark. It gave no value for 2 more. The tests of the method as it's run here weren't blind: the calculation, and our rules for which values count, were refined after results on those cases had been seen, though nothing was fitted to them. Formation energies were checked only for 8 interstitial 3d metals in Si, and were 0.43 eV (16%) from measured ones on average, and mostly too low.", "formation_energies": "They are VASP's, all lowered by 0.01 eV, which is our DFT code's difference from it on single points at a charge of −1, each with its own elements. That is because VASP's PAW files here are lighter."}, "values": {"host_band_gap_in_HSE06_eV": 1.58, "stable_charges": [0, -1, -2], "transition_levels": [{"charges": "0/-1", "above_valence_band_eV": 0.4, "below_conduction_band_eV": 1.18}, {"charges": "-1/-2", "above_valence_band_eV": 0.89, "below_conduction_band_eV": 0.7}], "formation_energy_with_fermi_level_at_valence_band_top_eV": {"+2": 4.93, "+1": 4.14, "0": 4.09, "-1": 4.48, "-2": 5.37}, "formation_energy_with_fermi_level_in_mid_gap_eV": 3.69, "growth_for_these_energies": {"favours_the_defect": "most", "chemical_potentials_from_elements_at_0_K_eV": {"Sn": -0.52, "W": -1.7}, "in_equilibrium_with": ["solid SnS₂ from the Materials Project"]}, "unpaired_electrons": {"0": null, "-1": 1, "-2": 0}, "capture_of_a_carrier": {"check_of_the_relaxation_energy": {"method": "r²SCAN+rVV10 in VASP, on its own structures, corrected for each cell's size", "in_the_first_supercell_at_one_k_point_eV": 0.04, "in_114_atoms_with_four_k_points_eV": 0.01}, "charge_before": -2, "captures": "hole", "zero_phonon_line_eV": 0.88, "relaxation_energy_eV": 0.04, "mean_phonon_energy_meV": null, "huang_rhys_factor": null, "classical_barrier_to_nonradiative_capture_eV": null, "emission_peak_if_radiative_eV": 0.85, "emission_width_at_300_K_eV": 0.11}}, "bader_charges": {"method": "Bader's partition of r²SCAN+rVV10's density in our DFT code, on VASP's structures and spins, in units of e. They are usually much smaller than formal charges.", "by_the_cell's_charge": {"0": {"guest": 1.61, "atom_that_it_replaces": 1.46, "nearest_neighbours": [{"element": "S", "count": 6, "mean_charge": -0.77, "in_the_perfect_crystal": -0.73}]}, "−1": {"guest": 1.63, "atom_that_it_replaces": 1.46, "nearest_neighbours": [{"element": "S", "count": 6, "mean_charge": -0.8, "in_the_perfect_crystal": -0.73}]}, "−2": {"guest": 1.66, "atom_that_it_replaces": 1.46, "nearest_neighbours": [{"element": "S", "count": 6, "mean_charge": -0.83, "in_the_perfect_crystal": -0.73}]}}}, "second_code": {"method": "Our DFT code repeated the stable states in r²SCAN+rVV10 as single points on VASP's structures and spins, with its own PAW files and its own energies of the elements. It then searched each for a lower electronic state, with the spin free and the atoms held. The structures, the band edges, any change in a larger supercell and any hydrogen-like estimate are taken from the first calculation, so those aren't checked.", "levels_above_valence_band": {"(0/−1)": {"VASP_eV": 0.4, "dft_eV": 0.38, "difference_as_percent_of_the_gap": -0.9}, "(−1/−2)": {"VASP_eV": 0.89, "dft_eV": 0.87, "difference_as_percent_of_the_gap": -0.9}}, "formation_energy_from_the_elements_in_mid_gap": {"VASP_eV": 4.88, "dft_eV": 4.87, "difference_as_percent": -0.2}, "search_by_charge": {"0": "It found no state more than 0.05 eV lower.", "−1": "It found no state more than 0.05 eV lower.", "−2": "It found no state more than 0.05 eV lower."}}, "g0w0": {"method": "Our DFT code ran G₀W₀ from r²SCAN, without spin–orbit coupling, on the host's own cell, with a k-mesh of 5×5×2, and on the defect's closed shells, with the supercell's 54 sites and one k-point. A closed shell's quasiparticle gives the level with the atoms held, and our own code corrects that for the cell's size, taking its charge as a point. It also adds the change that treating the layers as dielectric slabs makes to r²SCAN+rVV10's level in that cell. VASP's energy of the relaxation that follows is added where an electron leaves, and subtracted where one arrives. A level that takes several electrons at once is the mean of its steps. These levels weren't converged in the cell's size or checked against measurements, and a d or f level can depend strongly on the functional from which G₀W₀ starts.", "host's_gap_eV": 1.58, "levels": {"(0/−1)": {"r²SCAN+rVV10's_level_as_percent_of_HSE06's_gap": 25, "G₀W₀'s_level_above_its_valence_band_eV": 0.33, "as_percent_of_its_gap": 21, "steps": [{"from_charge": 0, "to_charge": -1, "G₀W₀'s_level_with_the_atoms_held_eV": 0.45, "r²SCAN+rVV10's_relaxation_energy_eV": 0.03, "change_in_a_larger_supercell_eV": -0.09}]}, "(−1/−2)": {"r²SCAN+rVV10's_level_as_percent_of_HSE06's_gap": 56, "G₀W₀'s_level_above_its_valence_band_eV": 0.94, "as_percent_of_its_gap": 59, "steps": [{"from_charge": -2, "to_charge": -1, "G₀W₀'s_level_with_the_atoms_held_eV": 1.02, "r²SCAN+rVV10's_relaxation_energy_eV": 0.04, "change_in_a_larger_supercell_eV": -0.12}]}}}}, "HSE06": {"method": {"name": "HSE06 supercell at one k-point, with the atoms relaxed from where r²SCAN+rVV10 left them after a search in PBEsol, and corrected for its size, with r²SCAN+rVV10's changes of energy in a larger supercell of 114 atoms at four k-points", "program": "Our DFT code, after the semilocal runs in VASP 6.6.1, with our own scripts for the search, the relaxations and the size correction", "known_error": "As it's run here, against 18 measured levels of s and p elements on a site (13 in Si or Ge), this method was 0.08 eV off on average, or 9% of the gap (36% at worst), and mostly too high, where guessing mid-gap is 32% off. That passed our mark. The tests of the method as it's run here weren't blind: the calculation, and our rules for which values count, were refined after results on those cases had been seen, though nothing was fitted to them."}, "values": {"host_band_gap_eV": 1.59, "stable_charges": [0, -1, -2], "transition_levels": [{"charges": "0/-1", "above_valence_band_eV": 0.27, "below_conduction_band_eV": 1.32}, {"charges": "-1/-2", "above_valence_band_eV": 0.76, "below_conduction_band_eV": 0.83}], "capture_of_a_carrier": {"check_of_the_relaxation_energy": {"method": "r²SCAN+rVV10 in VASP, on its own structures, corrected for each cell's size", "in_the_first_supercell_at_one_k_point_eV": 0.04, "in_114_atoms_with_four_k_points_eV": 0.01}, "charge_before": -1, "captures": "electron", "zero_phonon_line_eV": 0.83, "relaxation_energy_eV": 0.05, "mean_phonon_energy_meV": null, "huang_rhys_factor": null, "classical_barrier_to_nonradiative_capture_eV": null, "emission_peak_if_radiative_eV": 0.77, "emission_width_at_300_K_eV": 0.12}}}, "DD-RSH-CAM": {"method": {"name": "DD-RSH-CAM supercell at one k-point, with the atoms relaxed from where r²SCAN+rVV10 left them after a search in PBEsol, and corrected for its size, with r²SCAN+rVV10's changes of energy in a larger supercell of 114 atoms at four k-points", "program": "Our DFT code, after the semilocal runs in VASP 6.6.1, with our own scripts for the search, the relaxations and the size correction", "known_error": "As it's run here, against 16 measured levels of s and p elements on a site (13 in Si or Ge), this method was 0.10 eV off on average, or 10% of the gap (42% at worst), and mostly too high, where guessing mid-gap is 31% off. That passed our mark. It gave no value for 2 more. The tests of the method as it's run here weren't blind: the calculation, and our rules for which values count, were refined after results on those cases had been seen, though nothing was fitted to them."}, "values": {"host_band_gap_eV": 1.62, "stable_charges": [0, -1, -2], "transition_levels": [{"charges": "0/-1", "above_valence_band_eV": 0.32, "below_conduction_band_eV": 1.29}, {"charges": "-1/-2", "above_valence_band_eV": 0.82, "below_conduction_band_eV": 0.8}], "capture_of_a_carrier": {"check_of_the_relaxation_energy": {"method": "r²SCAN+rVV10 in VASP, on its own structures, corrected for each cell's size", "in_the_first_supercell_at_one_k_point_eV": 0.04, "in_114_atoms_with_four_k_points_eV": 0.01}, "charge_before": -2, "captures": "hole", "zero_phonon_line_eV": 0.82, "relaxation_energy_eV": 0.04, "mean_phonon_energy_meV": null, "huang_rhys_factor": null, "classical_barrier_to_nonradiative_capture_eV": null, "emission_peak_if_radiative_eV": 0.77, "emission_width_at_300_K_eV": 0.11}}}}, "agreement": "The functionals r²SCAN+rVV10, HSE06 and DD-RSH-CAM agree that this defect can turn negative (an acceptor level), and that it is stable at a charge of 0, −1 and −2. A level counts here however deep it is, and needn't dope the crystal. Of the levels that can be compared, (0/−1) differs most: r²SCAN+rVV10, HSE06 and DD-RSH-CAM put it 25%, 17% and 20% of the way up their gaps, and differ by 8% of the gap. These results aren't independent: the hybrids start from r²SCAN+rVV10's structures and spins, or from each other's, and try no other charge, and r²SCAN+rVV10 takes HSE06's band edges.", "formation_energy_from_the_elements_in_mid_gap": {"about": "The guest comes from its element at 0 K, and any atom that it replaces returns to its own, so no compound limits their chemical potentials. The Fermi level is in the middle of HSE06's gap, and each method has its own lowest charge there. The elements have r²SCAN's structures and magnetic orders in each method, but for weak moments and moves worth under 0.05 eV, and any change that r²SCAN found in a larger supercell is added in each. Unless it's noted otherwise, the r²SCAN and rev-vdW-DF2 values are VASP's, shifted by our DFT code's difference from it on single points in r²SCAN. The HSE06 value comes from the same code and supercells as its levels, with no dispersion forces. The rev-vdW-DF2 value comes from single points in VASP on r²SCAN's structures and spins, at each charge within 0.5 eV of the lowest in r²SCAN. HSE06's and rev-vdW-DF2's formation energies haven't been checked against measurements. The charge in mid-gap is −1 in r²SCAN+rVV10, −2 in HSE06, −1 in rev-vdW-DF2. HSE06's value rests on elemental W, and a hybrid is poorly suited to a metal with partly filled d bands.", "r²SCAN+rVV10": {"program": "VASP, shifted towards our DFT code", "charge": -1, "energy_eV": 4.87}, "HSE06": {"program": "our DFT code", "charge": -2, "energy_eV": 5.07, "by_charge_with_fermi_level_at_valence_band_top_eV": {"0": 5.63, "−1": 5.89, "−2": 6.66}}, "rev-vdW-DF2": {"program": "VASP, shifted towards our DFT code", "charge": -1, "energy_eV": 4.82}, "agreement": {"on_the_sign": "they agree", "spread_eV": 0.25, "spread_as_percent_of_the_mean_size": 5}}, "explaining_quantities": {"about": "These are for the first supercell, and the charges that came out stable, except those whose energy is only an estimate. Each functional relaxes from the last one's structure, and stops once it's predicted to gain under 8 meV more (16 in r²SCAN, after its first step), so distances may be a few hundredths of an Å off its own minimum, or still the last one's. One k-point can split bonds that should be equal, by as much as 6% for a soft centre in a narrow gap, and so a splitting of that size doesn't show a real distortion. A guest's move off its site may be false too. Orbitals are Kohn–Sham ones at the supercell's one k-point, which misses the band edges, and count from that functional's own valence-band top with no correction for the cell's charge, so they aren't transition levels. The nearest atoms needn't all be bonded.", "host_band_edges_on_r²SCAN+rVV10's_structure_with_the_mean_potentials_aligned": {"r²SCAN+rVV10": {"valence_band_top_eV": 0.0, "conduction_band_bottom_eV": 1.15}, "HSE06": {"valence_band_top_eV": -0.25, "conduction_band_bottom_eV": 1.33}}, "host_static_permittivity_in_r²SCAN_principal_values": [5.4, 13.3, 13.3], "r²SCAN+rVV10": {"moments_and_shares": "within VASP's atomic spheres", "nearest_atoms_of_the_replaced_atom_Å": {"S": [2.4, 2.4, 2.41, 2.41, 2.41, 2.41]}, "by_charge": {"0": {"is_settled": false, "nearest_atoms_Å": {"S": [2.5, 2.51, 2.51, 2.51, 2.56, 2.56]}, "guest_off_its_site_Å": 0.07, "largest_move_of_a_host_atom_Å": 0.15, "the_cell's_moment_μB": 0, "highest_filled_orbital": {"eV": -0.28, "percent_on_the_guest": 2}, "lowest_empty_orbital": {"eV": 0.12, "percent_on_the_guest": 3}}, "-1": {"nearest_atoms_Å": {"S": [2.5, 2.5, 2.5, 2.5, 2.54, 2.54]}, "guest_off_its_site_Å": 0.07, "largest_move_of_a_host_atom_Å": 0.14, "the_cell's_moment_μB": 1, "moment_on_the_guest_μB": 0.01, "highest_filled_orbital": {"eV": 0.33, "percent_on_the_guest": 3}, "lowest_empty_orbital": {"eV": 0.64, "percent_on_the_guest": 2}}, "-2": {"nearest_atoms_Å": {"S": [2.5, 2.5, 2.51, 2.51, 2.51, 2.51]}, "guest_off_its_site_Å": 0.03, "largest_move_of_a_host_atom_Å": 0.12, "the_cell's_moment_μB": 0, "highest_filled_orbital": {"eV": 0.78, "percent_on_the_guest": 2}, "lowest_empty_orbital": {"eV": 1.5, "percent_on_the_guest": 0}}}}, "HSE06": {"moments_and_shares": "Hirshfeld's and Voronoi's, in our DFT code", "nearest_atoms_of_the_replaced_atom_Å": {"S": [2.39, 2.39, 2.4, 2.4, 2.4, 2.4]}, "by_charge": {"0": {"nearest_atoms_Å": {"S": [2.49, 2.49, 2.5, 2.5, 2.55, 2.55]}, "guest_off_its_site_Å": 0.07, "largest_move_of_a_host_atom_Å": 0.15, "the_cell's_moment_μB": 0, "highest_filled_orbital": {"eV": -0.37, "percent_on_the_guest": 4}, "lowest_empty_orbital": {"eV": 0.45, "percent_on_the_guest": 4}}, "-1": {"nearest_atoms_Å": {"S": [2.49, 2.49, 2.49, 2.49, 2.53, 2.53]}, "guest_off_its_site_Å": 0.07, "largest_move_of_a_host_atom_Å": 0.14, "the_cell's_moment_μB": 1, "moment_on_the_guest_μB": 0.04, "highest_filled_orbital": {"eV": 0.29, "percent_on_the_guest": 4}, "lowest_empty_orbital": {"eV": 1.03, "percent_on_the_guest": 4}}, "-2": {"nearest_atoms_Å": {"S": [2.49, 2.49, 2.49, 2.49, 2.5, 2.49]}, "guest_off_its_site_Å": 0.03, "largest_move_of_a_host_atom_Å": 0.12, "the_cell's_moment_μB": 0, "highest_filled_orbital": {"eV": 0.81, "percent_on_the_guest": 4}, "lowest_empty_orbital": {"eV": 1.88, "percent_on_the_guest": 0}}}}, "DD-RSH-CAM": {"moments_and_shares": "Hirshfeld's and Voronoi's, in our DFT code", "nearest_atoms_of_the_replaced_atom_Å": {"S": [2.39, 2.39, 2.4, 2.4, 2.4, 2.4]}, "by_charge": {"0": {"no_atom_moved_in_this_functional": true, "nearest_atoms_Å": {"S": [2.5, 2.5, 2.5, 2.5, 2.55, 2.55]}, "guest_off_its_site_Å": 0.07, "largest_move_of_a_host_atom_Å": 0.15, "the_cell's_moment_μB": 0, "highest_filled_orbital": {"eV": -0.33, "percent_on_the_guest": 4}, "lowest_empty_orbital": {"eV": 0.52, "percent_on_the_guest": 4}}, "-1": {"no_atom_moved_in_this_functional": true, "nearest_atoms_Å": {"S": [2.49, 2.49, 2.5, 2.5, 2.53, 2.53]}, "guest_off_its_site_Å": 0.07, "largest_move_of_a_host_atom_Å": 0.14, "the_cell's_moment_μB": 1, "moment_on_the_guest_μB": 0.04, "highest_filled_orbital": {"eV": 0.32, "percent_on_the_guest": 4}, "lowest_empty_orbital": {"eV": 1.08, "percent_on_the_guest": 3}}, "-2": {"no_atom_moved_in_this_functional": true, "nearest_atoms_Å": {"S": [2.49, 2.49, 2.5, 2.5, 2.5, 2.5]}, "guest_off_its_site_Å": 0.03, "largest_move_of_a_host_atom_Å": 0.12, "the_cell's_moment_μB": 0, "highest_filled_orbital": {"eV": 0.81, "percent_on_the_guest": 3}, "lowest_empty_orbital": {"eV": 1.95, "percent_on_the_guest": 0}}}}}, "structure": {"host": {"relaxed_in": "r²SCAN+rVV10", "relaxed_by": "our DFT code", "cell": {"a": 3.17, "c": 12.494}, "sites": [["W", "2c", "1/3", "2/3", 0.25], ["S", "4f", "1/3", "2/3", 0.6249]], "starting_structure": "a measured one from the Crystallography Open Database"}, "defect_in_r²SCAN+rVV10": {"supercell_vectors_Å": [[9.511, 0.0, 0.0], [4.756, 8.237, 0.0], [0.0, 0.0, 12.494]], "the_16_nearest_atoms_from_the_guest_by_charge_Å": {"0, not settled": [["S", -0.08, 1.94, -1.58], ["S", -0.08, 1.94, 1.59], ["S", 1.64, -1.05, 1.58], ["S", 1.64, -1.05, -1.59], ["S", -1.74, -1.02, 1.57], ["S", -1.74, -1.02, -1.57], ["W", 3.18, -0.03, 0.0], ["W", 1.57, 2.77, 0.0], ["W", -1.67, 2.82, 0.0], ["W", 1.62, -2.87, 0.0], ["W", -3.31, -0.04, 0.0], ["W", -1.7, -2.86, 0.0], ["S", 3.13, 1.8, 1.55], ["S", 3.13, 1.81, -1.56], ["S", -3.21, 1.79, 1.55], ["S", -0.05, -3.68, 1.55]], "-1": [["S", -0.08, 1.93, 1.59], ["S", -0.08, 1.93, -1.59], ["S", 1.63, -1.04, 1.59], ["S", 1.63, -1.04, -1.59], ["S", -1.73, -1.01, 1.56], ["S", -1.72, -1.01, -1.57], ["W", 1.56, 2.77, 0.0], ["W", 3.19, -0.04, 0.0], ["W", -1.67, 2.8, 0.0], ["W", 1.6, -2.86, 0.0], ["W", -3.31, -0.04, 0.0], ["W", -1.69, -2.86, 0.0], ["S", 3.12, 1.8, 1.55], ["S", 3.12, 1.8, -1.56], ["S", -3.22, 1.8, 1.55], ["S", -3.22, 1.8, -1.56]], "-2": [["S", -0.03, 1.94, 1.59], ["S", 1.66, -1.0, -1.58], ["S", 1.66, -1.0, 1.59], ["S", -0.03, 1.94, -1.59], ["S", -1.68, -0.98, 1.58], ["S", -1.68, -0.98, -1.58], ["W", 1.59, 2.82, 0.0], ["W", -1.63, 2.79, 0.0], ["W", 3.24, -0.04, 0.0], ["W", 1.6, -2.82, 0.0], ["W", -3.28, -0.02, 0.0], ["W", -1.65, -2.84, 0.0], ["S", 3.14, 1.81, 1.55], ["S", 3.14, 1.81, -1.55], ["S", -3.19, 1.83, 1.55], ["S", -3.19, 1.83, -1.56]]}}}, "notes": {"on all the methods": ["Charges from +2 to −2 were calculated, in a supercell of 54 atoms whose images lie 9.5 Å apart. There, at one mean-value k-point, away from Γ, VASP relaxed 37 defect structures with PBEsol, and then, with r²SCAN+rVV10, the best at each charge that the defect held. A relaxation stops, often at its first step in the second functional, once it is predicted to gain under 4 meV more in the first or 8 meV in the second (16 after its first step), and that gain is counted. One that runs out of steps may have up to 50 meV left. The size correction (after Kumagai and Oba) uses a static permittivity of 5.4 to 13.3 by axis. That correction takes the crystal as uniform, and served for the search's comparisons of sites, structures and spins in PBEsol and r²SCAN+rVV10, and for relaxation energies. For the formation energies and levels it was then replaced, in each functional and supercell, by a like correction for a Gaussian charge in a stack of dielectric slabs, one for each layer, with 0.8 Å of vacuum between them and the same overall permittivities. That includes a dipole across the nearest gap between layers, whose size was matched to the far atoms' potentials. None of the tests against measurements used the slabs. Of the structures in PBEsol, 16 began from random distortions, at charges of +1, 0, −1 and −2. Where PBEsol left other forms near the best there, the lowest few were relaxed in r²SCAN+rVV10 too. That stage found no clearly lower state that is counted.", "An electron that might trap itself beside it wasn't sought.", "Only the nearest neighbours are listed, so longer bonds may be left out.", "Every value leaves out spin–orbit coupling, which in r²SCAN+rVV10 narrows the host's gap by 0.05 eV (4%).", "The host was relaxed with its symmetry kept. On a coarser k-mesh that both codes took, VASP's gap with the supercell's PAW files differs from our DFT code's in HSE06 by +0.033 eV (+2.1%), and in DD-RSH-CAM by +0.042 eV (+2.6%). The conduction-band bottom is set by our DFT code's gap, so depths below it from VASP's cells would change by as much against VASP's own.", "DD-RSH-CAM's share of exact exchange comes from the electronic permittivity in r²SCAN, and wasn't made self-consistent. Fitted to the screening in the random-phase approximation on r²SCAN's bands, its inverse range is 1.40 Å⁻¹.", "The search can still miss a lower structure. In 91 settled defects of a random sample, twelve further random starting structures at each charge that they held lowered the least energy at some Fermi level by over 0.1 eV in 11, in r²SCAN's first supercell. The median of those falls was 0.4 eV (17% of the gap), and the largest 1.9 eV. Counting unstable charges too, 27 of 424 states fell by over 0.1 eV. This record's values include no such further random structures.", "To scale any error here, 0.1 eV is 6.3% of this crystal's gap in HSE06. The tests and other runs of ours that the methods' notes cite mostly used earlier builds of the programs."], "on r²SCAN+rVV10": ["Aligned by the mean electrostatic potential, HSE06's valence-band top lies 0.25 eV below r²SCAN+rVV10's, and its conduction-band bottom 0.19 eV above r²SCAN+rVV10's, whose gap is 1.15 eV with the supercell's settings. Unless it is said below, a deep level stays put while those edges move, so its depth changes by that edge's shift.", "With r²SCAN+rVV10, VASP also relaxed the states that are stable or nearly so in a larger supercell, of 114 atoms whose images lie 13.8 Å apart, and corrected them likewise. That changed their energies by +0.02 eV at +1, +0.05 eV at 0, −0.04 eV at −1 and −0.16 eV at −2. In that cell they and the perfect crystal were last relaxed with four k-points in place of one, which by itself changed their energies by up to 0.03 eV. But at +1 the run with four can't be used, as it didn't finish, moved the far atoms too or brought one of the defect's levels into a band. So the energy there is less sure, and takes that change from the nearest charge that has its own. The results include those changes, while the structures and the relaxation that follows a capture are the first cell's. Any other charge takes the change of the nearest one that was repeated. Counting from the valence-band top, the first cell alone gave (0/−1) at 0.48 eV; (−1/−2) at 1.00 eV. A still larger cell might move (−1/−2) by up to as much again, either way.", "Where one more hole or electron leaves the structure and the other spins much as they were, the number of such carriers that are taken to move with their band edge grows by at most one, and beyond the stable charges it doesn't fall. ", "No positive state was found to be stable in the gap (though the crossing (+1/0) lies only 0.06 eV inside the valence band).", "At a charge of 0, it has 6 S at 2.50 to 2.56 Å, where W had 6 S at 2.41 Å. At a charge of −1, with one unpaired electron and 77% of the atoms' spin on four W, it has 6 S at 2.50 to 2.54 Å, where W had 6 S at 2.41 Å. At a charge of −2, it has 6 S at 2.51 Å, where W had 6 S at 2.41 Å.", "At a charge of −2 the defect can capture a hole from the valence-band top, which frees 0.88 eV. The atoms then move, by 1.0 amu^½ Å in mass-weighted distance, and give 0.04 eV to phonons, so the emission peaks at 0.85 eV. They relax too little within the cell for the phonons' energy to be told from noise, but by a classical estimate the band is 0.11 eV wide at half its height at 300 K. As it came, that energy is 25 meV, for a Huang–Rhys factor of 1.6, which is only for information. The two states' parabolas cross 4.6 eV up, which is the classical barrier to capture without light. Any error in HSE06's gap passes into these energies. With so little relaxation the barrier can't be told from noise either. In our tests of an earlier version of this method in GaN, emission peaks were 0.15 to 0.9 eV too low, or 4 to 26% of its gap.", "Each layer's mean position in its plane was held, since in a supercell one defect can make whole layers slide, as it couldn't in a large crystal. The spin isn't settled, since in the first supercell, with two unpaired electrons the charge of 0 lies only about 0.08 eV higher than with none. No sure result came of the search for a distortion that traps a hole at a charge of 0, so a lower state at a charge of +1 may have been missed.", "At a charge of +2, where it isn't stable, the last carriers may be the band's own, which only so small a cell holds near the defect.", "The chemical potentials rest on energies at 0 K in r²SCAN+rVV10, by our DFT code, of the elements, the host and any competing phases, each relaxed within its symmetry and searched for lower magnetic states in small cells. Those phases were picked from lists of known and predicted crystals by earlier calculations and learned potentials' estimates, so one may have been missed. Unmeasured cells that seem to be only the host with a little of the guest weren't counted.", "The formation energy depends only on the difference between the two chemical potentials, and other pairs may give the same."], "on HSE06": ["Our DFT code then relaxed the perfect cell and six of the defect's structures in HSE06, on the same lattice but without dispersion forces. The perfect cell's atoms moved by up to 0.01 Å, which gained 0.04 eV, and the defect's structures were given the same moves beforehand. The valence-band top and the gap of 1.59 eV are HSE06's by our DFT code for the crystal's own cell, whose atoms were relaxed likewise, but on a k-mesh and with its symmetry kept. That widened the gap by 0.01 eV.", "At each structure's end our DFT code searched for a lower electronic state, with the net spin free. The atoms were held in that search, so it can miss a state that is lower only once they have moved. At a charge of +2 it found a state 0.21 eV lower, with a net moment of 2.0 μB, which isn't counted, since a carrier is in a band or a wide orbital there, which gains too much by exchange with itself in so small a cell.", "With r²SCAN+rVV10, VASP also relaxed the states that are stable or nearly so in a larger supercell, of 114 atoms whose images lie 13.8 Å apart, and corrected them likewise. That changed their energies by +0.02 eV at +1, +0.05 eV at 0, −0.04 eV at −1 and −0.16 eV at −2. In that cell they and the perfect crystal were last relaxed with four k-points in place of one, which by itself changed their energies by up to 0.03 eV. But at +1 the run with four can't be used, as it didn't finish, moved the far atoms too or brought one of the defect's levels into a band. So the energy there is less sure, and takes that change from the nearest charge that has its own. HSE06 wasn't run in that cell, and its energies at those charges are given the same changes. A still larger cell might move a level by up to as much again, either way. Any other charge takes the change of the nearest one that was repeated.", "As the Fermi level rises through the gap, the defect's charge goes from 0 to −1, then −2. (0/−1) lies 0.27 eV above the valence-band top and 1.32 eV below the conduction-band bottom. (−1/−2) lies 0.76 eV above the valence-band top and 0.83 eV below the conduction-band bottom. No positive state was found to be stable in the gap (though the crossing (+1/0) lies only 0.15 eV inside the valence band).", "Counting from the valence-band top, the study from r²SCAN+rVV10's energies, in HSE06's gap of 1.58 eV on r²SCAN's structure, has (0/−1) at 0.40 eV; (−1/−2) at 0.88 eV.", "At a charge of 0, it has 6 S at 2.49 to 2.55 Å, where W had 6 S at 2.40 Å. At a charge of −1, with one unpaired electron and 65% of the atoms' spin on four W, it has 6 S at 2.49 to 2.53 Å, where W had 6 S at 2.40 Å. At a charge of −2, it has 6 S at 2.49 Å, where W had 6 S at 2.40 Å.", "The defect's own relaxation in HSE06 gained 0.00 eV at +2, 0.01 eV at +1, 0.01 eV at 0, 0.01 eV at −1 and 0.01 eV at −2.", "At a charge of −1 the defect can capture an electron from the conduction-band bottom, which frees 0.83 eV. The atoms then move, by 1.1 amu^½ Å in mass-weighted distance, and give 0.05 eV to phonons, so the emission peaks at 0.77 eV. They relax too little within the cell for the phonons' energy to be told from noise, but by a classical estimate the band is 0.12 eV wide at half its height at 300 K. As it came, that energy is 27 meV, for a Huang–Rhys factor of 2.0, which is only for information. The two states' parabolas cross 2.8 eV up, which is the classical barrier to capture without light. Any error in HSE06's gap passes into these energies. With so little relaxation the barrier can't be told from noise either. This hybrid's light, as it's calculated here, wasn't checked against measurement.", "Each layer's mean position in its plane was held, since in a supercell one defect can make whole layers slide, as it couldn't in a large crystal. No sure result came of the search for a distortion that traps a hole at a charge of 0, so a lower state at a charge of +1 may have been missed."], "on DD-RSH-CAM": ["Our DFT code then relaxed the perfect cell and six of the defect's structures in DD-RSH-CAM, on the same lattice but without dispersion forces. The perfect cell's atoms moved by up to 0.01 Å, which gained 0.03 eV, and the defect's structures were given the same moves beforehand. The valence-band top and the gap of 1.62 eV are DD-RSH-CAM's by our DFT code for the crystal's own cell, whose atoms were relaxed likewise, but on a k-mesh and with its symmetry kept. That widened the gap by 0.01 eV. DD-RSH-CAM's share of exact exchange falls from 100% at short range to 9% at long range, which is the inverse of the crystal's electronic permittivity, and is half way between at 0.3 Å. Where a band edge is made of d levels whose shell isn't full, DD-RSH-CAM's gap can be far too wide: by 1 to 3 eV in the monoxides from MnO to NiO (Liu et al., 2020, J. Phys.: Condens. Matter 32, 015502). In our tests it is 0.7 eV too wide in TiO₂, whose shell is empty, and in LiCoO₂, whose cobalt has no moment, it is 6.5 eV where HSE06 gives 4.2.", "At each structure's end our DFT code searched for a lower electronic state, with the net spin free. The atoms were held in that search, so it can miss a state that is lower only once they have moved. At a charge of +2 it found a state 0.16 eV lower, with a net moment of 2.0 μB, which isn't counted, since a carrier is in a band or a wide orbital there, which gains too much by exchange with itself in so small a cell.", "With r²SCAN+rVV10, VASP also relaxed the states that are stable or nearly so in a larger supercell, of 114 atoms whose images lie 13.8 Å apart, and corrected them likewise. That changed their energies by +0.02 eV at +1, +0.05 eV at 0, −0.04 eV at −1 and −0.16 eV at −2. In that cell they and the perfect crystal were last relaxed with four k-points in place of one, which by itself changed their energies by up to 0.03 eV. But at +1 the run with four can't be used, as it didn't finish, moved the far atoms too or brought one of the defect's levels into a band. So the energy there is less sure, and takes that change from the nearest charge that has its own. DD-RSH-CAM wasn't run in that cell, and its energies at those charges are given the same changes. A still larger cell might move a level by up to as much again, either way. Any other charge takes the change of the nearest one that was repeated.", "As the Fermi level rises through the gap, the defect's charge goes from 0 to −1, then −2. (0/−1) lies 0.32 eV above the valence-band top and 1.29 eV below the conduction-band bottom. (−1/−2) lies 0.82 eV above the valence-band top and 0.80 eV below the conduction-band bottom. No positive state was found to be stable in the gap (though the crossing (+1/0) lies only 0.11 eV inside the valence band).", "Counting from the valence-band top, the study from r²SCAN+rVV10's energies, in HSE06's gap of 1.6 eV, has (0/−1) at 0.40 eV; (−1/−2) at 0.88 eV. That puts (0/−1) 1.18 eV and (−1/−2) 0.70 eV below HSE06's conduction-band bottom.", "At a charge of 0, it has 6 S at 2.50 to 2.55 Å, where W had 6 S at 2.40 Å. At a charge of −1, with one unpaired electron and 65% of the atoms' spin on four W, it has 6 S at 2.49 to 2.53 Å, where W had 6 S at 2.40 Å. At a charge of −2, it has 6 S at 2.50 Å, where W had 6 S at 2.40 Å.", "The defect's own relaxation in DD-RSH-CAM gained 0.00 eV at +2, 0.01 eV at +1, 0.00 eV at 0, 0.00 eV at −1 and 0.00 eV at −2.", "At a charge of −2 the defect can capture a hole from the valence-band top, which frees 0.82 eV. The atoms then move, by 1.0 amu^½ Å in mass-weighted distance, and give 0.04 eV to phonons, so the emission peaks at 0.77 eV. They relax too little within the cell for the phonons' energy to be told from noise, but by a classical estimate the band is 0.11 eV wide at half its height at 300 K. As it came, that energy is 25 meV, for a Huang–Rhys factor of 1.8, which is only for information. The two states' parabolas cross 3.4 eV up, which is the classical barrier to capture without light. Any error in DD-RSH-CAM's gap passes into these energies. With so little relaxation the barrier can't be told from noise either. This hybrid's light, as it's calculated here, wasn't checked against measurement.", "Each layer's mean position in its plane was held, since in a supercell one defect can make whole layers slide, as it couldn't in a large crystal. No sure result came of the search for a distortion that traps a hole at a charge of 0, so a lower state at a charge of +1 may have been missed."]}, "run_times": ["HSE06 single point, with a search for lower states, in our DFT code (54 atoms): 169 s on 8 vCPUs (AMD EPYC).", "HSE06 relaxation, with a search for lower states, in our DFT code (54 atoms): 97 s on 8 vCPUs (AMD EPYC).", "HSE06 band edges of the host in our DFT code (6 atoms): 5 s on 16 vCPUs (AMD EPYC).", "HSE06 relaxation of the host's own cell in our DFT code (6 atoms): 15 s on 8 vCPUs (AMD EPYC).", "HSE06 band edges of the host in our DFT code (6 atoms): 19 s on 8 vCPUs (AMD EPYC).", "HSE06 relaxation, with a search for lower states, in our DFT code, 6 runs (54 atoms): 13 to 40 s each on one H200.", "DD-RSH-CAM single point, with a search for lower states, in our DFT code (54 atoms): 373 s on 8 vCPUs (AMD EPYC).", "DD-RSH-CAM relaxation, with a search for lower states, in our DFT code (54 atoms): 121 s on 8 vCPUs (AMD EPYC).", "DD-RSH-CAM band edges of the host in our DFT code (6 atoms): 8 s on 16 vCPUs (AMD EPYC).", "DD-RSH-CAM relaxation of the host's own cell in our DFT code (6 atoms): 13 s on 8 vCPUs (AMD EPYC).", "DD-RSH-CAM band edges of the host in our DFT code (6 atoms): 12 s on 8 vCPUs (AMD EPYC).", "DD-RSH-CAM relaxation, with a search for lower states, in our DFT code, 6 runs (54 atoms): 26 to 51 s each on one H200.", "HSE06 single point, with a search for lower states, in our DFT code (54 atoms): 10 s on one H100.", "DD-RSH-CAM single point, with a search for lower states, in our DFT code (54 atoms): 33 s on one H200.", "HSE06 single point of a reference in our DFT code, 2 runs (1 to 2 atoms): 14 to 19 s each on 8 vCPUs (AMD EPYC, Intel Xeon).", "r²SCAN+rVV10 single point, with a search for lower states, in our DFT code, 4 runs (54 atoms): 24 to 185 s each on 8 vCPUs (AMD EPYC, Intel Xeon).", "r²SCAN+rVV10 single point of a reference in our DFT code, 2 runs (1 to 2 atoms): 3 to 5 s each on 8 vCPUs (AMD EPYC, Intel Xeon).", "G₀W₀ of the host in our DFT code (6 atoms): 26 s on 16 vCPUs (Intel Xeon).", "G₀W₀ of a doped supercell in our DFT code, 2 runs (54 atoms): 77 to 131 s each on 16 vCPUs (Intel Xeon)."]}